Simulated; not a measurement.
{"formula": "CaScO(BO3)", "space_group": "Pnma", "property": "electric field gradients and quadrupole couplings", "method": {"name": "r²SCAN", "program": "dft", "known_error": "In our tests on 74 crystals, 83 quadrupole couplings of various elements lay typically 10% from the measured ones, and within 25% four times in five, though small ones can be far off."}, "notes": ["The gradients are for atoms at rest. Vzz is the tensor's principal value of largest size. A coupling is the size of eQVzz/h, for the isotope's tabulated quadrupole moment Q (Stone, IAEA, INDC(NDS)-0833, 2021). A site's number counts its element's sites in the structure's order.", "The remaining notes are on the crystal's structure and ground state.", "The gap in r²SCAN is typically 20 to 30% too narrow, by our tests."], "caution": "Some of these results are doubtful; see the notes after them.", "values": {"sites": {"Ca": {"Vzz_1e21_V_per_m2": -2.53, "asymmetry": 0.27, "isotope": "43Ca", "quadrupole_coupling_size_MHz": 2.5, "highest_NQR_line_MHz": 0.531}, "Sc": {"Vzz_1e21_V_per_m2": 4.95, "asymmetry": 0.1, "isotope": "45Sc", "quadrupole_coupling_size_MHz": 26.3, "highest_NQR_line_MHz": 5.64}, "B": {"Vzz_1e21_V_per_m2": 2.74, "asymmetry": 0.09, "Vzz_axis": "along b", "isotope": "11B", "quadrupole_coupling_size_MHz": 2.69, "highest_NQR_line_MHz": 1.35}, "O1": {"Vzz_1e21_V_per_m2": -0.79, "asymmetry": 0.27, "isotope": "17O", "quadrupole_coupling_size_MHz": 0.489, "highest_NQR_line_MHz": 0.144}, "O2": {"Vzz_1e21_V_per_m2": 5.03, "asymmetry": 0.9, "isotope": "17O", "quadrupole_coupling_size_MHz": 3.11, "highest_NQR_line_MHz": 0.837}, "O3": {"Vzz_1e21_V_per_m2": 5.21, "asymmetry": 0.95, "isotope": "17O", "quadrupole_coupling_size_MHz": 3.22, "highest_NQR_line_MHz": 0.86}, "O4": {"Vzz_1e21_V_per_m2": -6.97, "asymmetry": 0.41, "isotope": "17O", "quadrupole_coupling_size_MHz": 4.32, "highest_NQR_line_MHz": 1.26}}}, "structure": {"cell": {"a": 10.273, "b": 3.349, "c": 9.386}, "sites": [["Ca", "4c", 0.089, 0.25, 0.1563], ["Sc", "4c", 0.1085, 0.25, 0.5733], ["B", "4c", 0.1967, 0.25, 0.8649], ["O", "4c", 0.0028, 0.25, 0.3839], ["O", "4c", 0.0636, 0.25, 0.8751], ["O", "4c", 0.2577, 0.25, 0.7339], ["O", "4c", 0.2682, 0.25, 0.9897]], "relaxed_in": "r²SCAN", "starting_structure": "a measured one from the Crystallography Open Database"}, "ground_state": {"method": "r²SCAN", "program": "dft", "energy_above_hull_meV_per_atom": 0, "magnetic_order": "none"}, "notes_on_the_results": {"notes": ["By Löwdin's projections, B's p orbital along the axis of Vzz holds 0.54 electrons, and the two across it 0.65 each on average. These counts move charge from anions to cations, so they compare only between sites with like neighbours, and to about 0.03 electron. In our tests an imbalance of under 0.2 electron followed the gradient poorly.", "Where the asymmetry is near 1, Vzz's sign and axis say little."]}, "run_times": {"this_property": ["r²SCAN single point with electric field gradients (28 atoms, 126 k-points): 9 s on 16 vCPUs (AMD EPYC).", "r²SCAN single point (28 atoms, 126 k-points): 7 s on 16 vCPUs (AMD EPYC).", "Together these used 4.3 vCPU-minutes."]}}